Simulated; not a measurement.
{"formula": "LaCo", "space_group": "R-3m", "property": "electric field gradients and quadrupole couplings", "method": {"name": "r²SCAN+rVV10", "program": "dft", "known_error": "In our tests on 74 crystals, none a known magnet or with a U, 83 quadrupole couplings lay typically 10% from the measured ones, but small ones can be far off, and in four salts with nearly degenerate d orbitals Fe's Mössbauer splittings were mostly 1.6 to 3 times too large."}, "notes": ["The gradients are for atoms at rest. Vzz is the tensor's principal value of largest size. A coupling is the size of eQVzz/h, for the isotope's tabulated quadrupole moment Q (Stone, IAEA, INDC(NDS)-0833, 2021).", "The gradients are those of the magnetic state, whose order, uneven filling of the orbitals or slight distortion can give a site a gradient or an asymmetry that the structure's symmetry forbids. Where it makes a site's atoms differ, the largest is given. An NQR line leaves out the hyperfine field of that order, which would split it.", "The remaining notes are on the crystal's structure and ground state.", "r²SCAN puts the magnetic metals Cr, Fe and Co too low in energy beside many of their compounds, so one that has been made can seem unstable, most of all where that element is among its competing phases.", "r²SCAN+rVV10 can give a metal moments that are too large, or that the real one lacks, and can choose the wrong order."], "caution": "Some of these results are doubtful; see the notes after them.", "structure": {"cell": {"a": 4.009, "c": 21.716}, "sites": [["La", "6c", 0, 0, 0.092], ["Co", "6c", 0, 0, 0.3332]], "relaxed_in": "r²SCAN+rVV10", "starting_structure": "a calculated one from the Open Quantum Materials Database"}, "values": {"sites": {"La": {"Vzz_1e21_V_per_m2": 2.12, "asymmetry": 0.0, "isotope": "139La", "quadrupole_coupling_size_MHz": 10.5, "highest_NQR_line_MHz": 2.26}, "Co": {"Vzz_1e21_V_per_m2": 4.52, "asymmetry": 0.0, "Vzz_axis": "along c", "isotope": "59Co", "quadrupole_coupling_size_MHz": 45.9, "highest_NQR_line_MHz": 9.84}}}, "ground_state": {"method": "r²SCAN+rVV10", "program": "dft", "energy_above_hull_meV_per_atom": 54, "magnetic_order": "ferromagnetic"}, "notes_on_the_results": {"notes": ["By Löwdin's projections, Co's d orbitals hold 7.76 electrons, and dxy + dx²−y² − (dxz + dyz)/2 − dz² is +0.01, with z along the axis of Vzz. These counts move charge from anions to cations, so they compare only between sites with like neighbours, and to about 0.03 electron. A positive imbalance makes Vzz more positive, but uneven p orbitals, which aren't counted, often outweigh it.", "At La, a coarser mesh of k-points may change the gradient by up to a quarter, or by 0.04 × 10²¹ V/m² where it is small.", "The remaining notes are on the crystal's structure and ground state.", "The crystal's strongest bonds, judged by their lengths, formed layers before its relaxation, and now form a three-dimensional network.", "The crystal lies 54 meV per atom above another structure of this formula, one from our own calculations in space group P6_3/mmc."]}, "run_times": {"this_property": ["r²SCAN+rVV10 single point with electric field gradients, 2 runs (4 atoms, spin-polarised): 83 s (4,000 k-points) and 2.6 min (10,976 k-points) on 16 vCPUs (AMD EPYC).", "r²SCAN+rVV10 single point (4 atoms, 2,646 k-points, spin-polarised): 46 s on 16 vCPUs (AMD EPYC).", "Together these used 76 vCPU-minutes."]}}